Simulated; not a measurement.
{"material": "amorphous SiO₂/largely crystalline HfO₂ with an oxide layer of 75% Mg and 25% Ge", "family": "dipole layers between amorphous silica and largely crystalline hafnia", "design": {"dopant": "Ge", "codopant": "Mg", "share": 75}, "added_cations_1e14_per_cm2": {"Ge": 1.81, "Mg": 5.44}, "method": "Learned potentials made this structure. NEP89 quenched the two films, and PET-MAD relaxed them, and then, with every mass set to 25 u, melted the middle of the stack at 5000 K, held it at 3200 K for 4.5 ps, cooled it to 1400 K in 9 ps and then to 100 K, and relaxed it. r²SCAN at 500 eV (PAW, Γ point, dipole correction) then relaxed it for up to 12 steps, towards 0.12 eV/Å. Atoms tagged 0 stayed where the potentials put them, and those tagged 2 moved as one body. The undoped stacks' and crystalline oxides' values were calculated beforehand in the DFT code, with the same PAW files. A threshold shift is the vacuum step of a blank, which is the same stack with a layer of HfO₂, less this stack's.", "check_against_measurements": "This method missed its check: for six elements, differences between mean shifts were 0.32 V off, where 0.25 was allowed and predicting no change gives 0.44. That supports a large change's direction, and not its size. The other quantities are unchecked. No measured shift was compared for Ge.", "limits": "There is no silicon channel, gate metal or fixed charge, and the layer was put at the interface by hand. The potentials have no explicit long-range electrostatics. PET-MAD's energies favour large dipoles more than r²SCAN's do, so it probably exaggerates differences between layers. The slab's free faces can set its gap. The melt's height is fixed by an assumed volume for each oxide, which the added thickness mostly repeats.", "note": "This is one small glass. Its step scatters from glass to glass by 0.6 to 1.2 V, depending on the layer, so only the mean of many is a prediction. A state's shares are as the DFT code divides it among the atoms, and another division would give other shares.", "zero_of_the_shifts": "The blank only adds HfO₂ to HfO₂, which should shift nothing, yet its vacuum step lies 0.26 ± 0.05 V from that of the stack with no layer, for an unknown cause. So the zero of these shifts is unsure by about that much, and those from the blank were mostly more negative than the measured ones.", "threshold_shift_of_all_cells_V": {"mean": -0.305, "standard_error": 0.086, "cells": 127, "mean_from_the_stack_with_no_layer": -0.042}, "r2SCAN": {"vacuum_step_hafnia_less_silica_eV": -0.024, "slab_gap_eV": 3.775, "highest_filled_state_shares": {"O": 0.96, "Si": 0.0, "Hf": 0.04, "Mg": 0.0, "Ge": 0.0}, "lowest_empty_state_shares": {"O": 0.63, "Si": 0.06, "Hf": 0.09, "Mg": 0.15, "Ge": 0.07}, "threshold_shift_V": -1.882, "largest_force_left_eV_per_angstrom": 0.044, "dopants": {"Ge": {"effective_coordination_number": 3.91, "oxygen_bond_angstrom": 1.741, "share_of_its_oxygens_on_Si": 0.25, "share_of_its_oxygens_on_Hf": 0.75}, "Mg": {"effective_coordination_number": 3.87, "oxygen_bond_angstrom": 2.02, "share_of_its_oxygens_on_Si": 0.39, "share_of_its_oxygens_on_Hf": 0.83}}, "Si_O_Si_bridges": 42, "oxygens_on_one_Si": 12, "O_O_bonds": 0}, "structure_from_the_learned_potentials": {"cell_angstrom": [10.5, 10.5, 29.0], "elements": "O O O O O Si O Si O O O O Si O Si O Si O Si O O O O Si O Si Si Si O Si O O O Si O Si Si O Si Si O O Si O O Si O Si O O O O O O O Si Si O O O O Si O O O O O O Si O O Si O Hf O O O O Hf Hf O O Hf O O Hf O O Hf O Hf O O O O O Hf O Hf O O O O O O O Hf O O O Hf Hf Hf O O Hf O Hf Hf O O O Hf Hf Hf O O O O O O Hf Hf Hf O O Hf O O O O O O Hf O O Mg O O Ge Mg Mg O Ge O Mg O Mg O O O Mg", "tags": "000101110101011001100000000101101110000000101101110011000101111110111101122221211211221121212222121122221221211221121212221111222112111211111212111111111111111111", "positions_angstrom": [[1.98, 3.914, 8.226], [7.871, 2.614, 8.344], [5.545, 5.747, 6.848], [4.88, 6.173, 12.444], [4.013, 0.08, 6.268], [2.385, 2.174, 11.673], [3.704, 5.697, 10.094], [1.1, 6.284, 11.6], [9.98, 6.447, 5.466], [7.018, 4.34, 13.067], [4.756, 4.007, 8.616], [8.673, 0.956, 10.269], [0.583, 4.335, 8.956], [4.894, 7.988, 10.569], [3.165, 10.057, 12.371], [0.914, 9.46, 9.206], [7.845, 2.907, 6.729], [0.816, 5.25, 10.33], [2.06, 0.001, 9.786], [8.814, 4.104, 6.208], [8.344, 1.584, 5.894], [6.611, 7.559, 8.525], [1.002, 4.284, 5.813], [5.262, 9.753, 6.884], [1.362, 9.98, 6.692], [8.335, 0.04, 6.416], [10.143, 5.045, 6.307], [8.272, 3.515, 12.441], [5.351, 8.254, 6.261], [4.249, 2.928, 15.844], [4.394, 9.461, 13.285], [2.798, 0.661, 8.52], [1.335, 5.425, 12.977], [7.726, 10.491, 11.193], [3.231, 3.185, 10.767], [9.176, 7.733, 6.105], [5.084, 4.227, 7.046], [10.095, 8.07, 7.402], [2.203, 3.553, 6.638], [0.196, 9.522, 7.757], [6.27, 3.27, 6.478], [4.989, 9.603, 8.471], [6.256, 5.342, 11.996], [9.394, 0.018, 7.671], [8.267, 3.444, 10.825], [4.316, 4.208, 10.117], [2.123, 1.965, 6.333], [3.998, 6.81, 11.221], [8.756, 9.547, 12.132], [5.644, 4.194, 11.001], [6.756, 10.362, 6.755], [8.835, 9.25, 5.487], [6.45, 0.583, 11.88], [7.227, 9.233, 10.193], [10.26, 2.956, 9.129], [2.582, 0.539, 6.92], [6.294, 7.138, 6.978], [3.127, 9.777, 10.769], [7.734, 7.048, 6.297], [8.412, 1.997, 12.993], [7.308, 6.348, 11.388], [0.56, 4.076, 13.43], [1.368, 2.824, 12.738], [1.723, 9.691, 12.929], [1.478, 1.209, 10.713], [10.331, 5.324, 7.909], [2.466, 7.212, 11.59], [10.395, 7.396, 11.785], [8.779, 2.459, 9.659], [4.629, 4.489, 15.987], [3.7, 4.014, 6.23], [5.865, 8.639, 9.477], [8.28, 1.964, 15.745], [1.78, 7.429, 22.006], [5.278, 0.746, 23.534], [0.03, 1.059, 21.707], [5.277, 3.553, 23.471], [8.234, 5.12, 19.551], [8.781, 2.179, 22.001], [6.44, 1.239, 16.618], [10.244, 0.375, 14.351], [1.778, 0.746, 23.529], [3.604, 1.91, 19.051], [9.603, 4.334, 12.808], [5.281, 8.806, 23.48], [5.281, 7.43, 22.01], [10.154, 7.498, 17.651], [10.399, 8.025, 14.852], [3.531, 10.095, 23.105], [1.846, 7.51, 19.952], [0.032, 10.097, 23.103], [8.704, 2.337, 19.87], [3.529, 1.06, 21.714], [8.78, 5.994, 23.531], [5.275, 5.992, 23.533], [7.034, 8.838, 21.528], [10.445, 9.03, 13.236], [0.03, 6.312, 21.711], [5.497, 5.962, 16.983], [0.454, 2.098, 17.226], [1.778, 5.993, 23.527], [3.529, 6.313, 21.711], [1.776, 3.553, 23.466], [7.029, 6.314, 21.718], [3.855, 10.463, 18.903], [3.523, 3.583, 21.516], [0.027, 4.842, 23.096], [7.034, 7.57, 17.742], [0.029, 8.833, 21.525], [5.308, 2.349, 19.926], [10.394, 1.671, 19.086], [3.526, 4.843, 23.097], [5.278, 2.179, 22.004], [7.456, 5.339, 16.628], [5.342, 8.016, 19.881], [7.031, 10.096, 23.109], [6.99, 10.211, 17.84], [1.778, 2.178, 21.998], [7.045, 8.846, 19.34], [1.783, 8.804, 23.475], [8.778, 3.555, 23.47], [0.025, 3.584, 21.513], [0.174, 8.564, 19.287], [1.344, 4.078, 16.895], [1.254, 7.709, 16.319], [1.792, 5.87, 16.286], [7.028, 3.587, 21.518], [7.03, 1.064, 21.72], [8.781, 8.805, 23.483], [5.502, 4.963, 18.791], [5.097, 10.063, 15.912], [7.028, 4.844, 23.102], [6.953, 3.639, 19.438], [3.447, 8.559, 19.162], [9.89, 10.314, 18.986], [8.784, 0.747, 23.53], [8.663, 6.174, 18.032], [1.726, 1.789, 19.881], [2.669, 3.84, 18.41], [2.687, 8.545, 15.238], [0.33, 3.621, 14.958], [3.538, 8.837, 21.524], [4.586, 2.085, 17.244], [8.781, 7.432, 22.011], [9.985, 4.666, 17.452], [2.657, 2.734, 15.612], [5.59, 0.69, 13.571], [7.286, 10.36, 14.762], [8.746, 7.788, 19.783], [8.6, 0.968, 14.386], [8.546, 3.693, 16.49], [0.96, 1.7, 15.315], [3.909, 6.942, 17.992], [4.34, 8.782, 15.02], [7.155, 2.753, 17.679], [8.501, 7.72, 11.111], [3.413, 1.19, 12.524], [6.777, 8.873, 16.229], [5.476, 7.503, 15.427], [5.342, 2.123, 14.914], [1.736, 8.945, 17.918], [3.634, 5.305, 19.326]]}, "structure_after_r2SCAN": {"cell_angstrom": [10.5, 10.5, 29.0], "elements": "O O O O O Si O Si O O O O Si O Si O Si O Si O O O O Si O Si Si Si O Si O O O Si O Si Si O Si Si O O Si O O Si O Si O O O O O O O Si Si O O O O Si O O O O O O Si O O Si O Hf O O O O Hf Hf O O Hf O O Hf O O Hf O Hf O O O O O Hf O Hf O O O O O O O Hf O O O Hf Hf Hf O O Hf O Hf Hf O O O Hf Hf Hf O O O O O O Hf Hf Hf O O Hf O O O O O O Hf O O Mg O O Ge Mg Mg O Ge O Mg O Mg O O O Mg", "tags": "000101110101011001100000000101101110000000101101110011000101111110111101122221211211221121212222121122221221211221121212221111222112111211111212111111111111111111", "positions_angstrom": [[1.98, 3.914, 8.226], [7.871, 2.614, 8.344], [5.545, 5.747, 6.848], [4.821, 6.177, 12.432], [4.013, 0.08, 6.268], [2.326, 2.208, 11.647], [3.682, 5.703, 10.07], [1.059, 6.33, 11.578], [9.98, 6.447, 5.466], [6.992, 4.364, 13.05], [4.756, 4.007, 8.616], [8.648, 0.973, 10.266], [0.583, 4.335, 8.956], [4.867, 7.984, 10.548], [3.124, 10.105, 12.353], [0.914, 9.46, 9.206], [7.845, 2.907, 6.729], [0.8, 5.264, 10.321], [2.048, 0.013, 9.784], [8.814, 4.104, 6.208], [8.344, 1.584, 5.894], [6.611, 7.559, 8.525], [1.002, 4.284, 5.813], [5.262, 9.753, 6.884], [1.362, 9.98, 6.692], [8.335, 0.04, 6.416], [10.143, 5.045, 6.307], [8.254, 3.567, 12.409], [5.351, 8.254, 6.261], [4.18, 3.058, 15.79], [4.351, 9.506, 13.247], [2.798, 0.661, 8.52], [1.311, 5.483, 12.955], [7.682, 10.529, 11.199], [3.192, 3.195, 10.731], [9.176, 7.733, 6.105], [5.084, 4.227, 7.046], [10.095, 8.07, 7.402], [2.203, 3.553, 6.638], [0.196, 9.522, 7.757], [6.27, 3.27, 6.478], [4.989, 9.603, 8.471], [6.207, 5.36, 11.996], [9.394, 0.018, 7.671], [8.249, 3.488, 10.791], [4.289, 4.214, 10.11], [2.123, 1.965, 6.333], [3.959, 6.818, 11.2], [8.696, 9.586, 12.141], [5.602, 4.2, 11.012], [6.756, 10.362, 6.755], [8.835, 9.25, 5.487], [6.412, 0.639, 11.878], [7.19, 9.26, 10.202], [10.26, 2.956, 9.129], [2.582, 0.539, 6.92], [6.294, 7.138, 6.978], [3.14, 9.822, 10.752], [7.734, 7.048, 6.297], [8.442, 2.047, 12.936], [7.244, 6.381, 11.386], [0.515, 4.141, 13.39], [1.296, 2.895, 12.664], [1.671, 9.72, 12.861], [1.438, 1.224, 10.686], [10.331, 5.324, 7.909], [2.43, 7.244, 11.534], [10.356, 7.44, 11.767], [8.775, 2.473, 9.662], [4.553, 4.621, 15.923], [3.7, 4.014, 6.23], [5.853, 8.636, 9.478], [8.22, 2.113, 15.687], [1.684, 7.666, 21.965], [5.181, 0.982, 23.493], [-0.067, 1.296, 21.666], [5.18, 3.79, 23.43], [8.134, 5.31, 19.484], [8.684, 2.415, 21.96], [6.376, 1.402, 16.585], [10.205, 0.441, 14.365], [1.681, 0.983, 23.488], [3.522, 2.076, 19.009], [9.563, 4.422, 12.762], [5.185, 9.043, 23.439], [5.184, 7.667, 21.969], [10.088, 7.658, 17.615], [10.341, 8.096, 14.825], [3.434, 10.331, 23.064], [1.745, 7.727, 19.913], [-0.065, 10.333, 23.062], [8.599, 2.541, 19.831], [3.433, 1.297, 21.672], [8.684, 6.23, 23.49], [5.179, 6.229, 23.492], [6.937, 9.075, 21.487], [10.395, 9.108, 13.232], [-0.067, 6.549, 21.67], [5.417, 6.097, 16.929], [0.394, 2.243, 17.225], [1.682, 6.229, 23.486], [3.433, 6.55, 21.67], [1.68, 3.79, 23.425], [6.933, 6.55, 21.677], [3.771, 10.636, 18.859], [3.427, 3.819, 21.475], [-0.069, 5.079, 23.055], [6.932, 7.723, 17.706], [-0.067, 9.07, 21.484], [5.218, 2.54, 19.878], [10.312, 1.878, 19.09], [3.429, 5.08, 23.056], [5.182, 2.415, 21.963], [7.377, 5.508, 16.558], [5.246, 8.19, 19.838], [6.934, 10.333, 23.068], [6.896, 10.368, 17.793], [1.682, 2.414, 21.957], [6.946, 9.008, 19.298], [1.686, 9.041, 23.434], [8.682, 3.791, 23.429], [-0.072, 3.821, 21.472], [0.079, 8.759, 19.241], [1.27, 4.22, 16.841], [1.196, 7.829, 16.311], [1.738, 5.998, 16.215], [6.931, 3.824, 21.477], [6.933, 1.3, 21.679], [8.685, 9.042, 23.442], [5.416, 5.127, 18.723], [5.022, 10.212, 15.82], [6.931, 5.08, 23.061], [6.874, 3.809, 19.396], [3.354, 8.733, 19.117], [9.836, 10.524, 18.953], [8.688, 0.984, 23.49], [8.582, 6.341, 17.967], [1.651, 2.009, 19.849], [2.602, 4.007, 18.341], [2.595, 8.705, 15.205], [0.274, 3.694, 14.913], [3.442, 9.073, 21.483], [4.519, 2.237, 17.199], [8.684, 7.669, 21.97], [9.91, 4.823, 17.387], [2.59, 2.844, 15.567], [5.537, 0.756, 13.577], [7.248, 10.473, 14.731], [8.656, 7.989, 19.735], [8.57, 1.07, 14.373], [8.46, 3.854, 16.434], [0.903, 1.777, 15.357], [3.815, 7.122, 17.928], [4.255, 8.894, 14.996], [7.081, 2.921, 17.623], [8.453, 7.752, 11.161], [3.34, 1.238, 12.521], [6.693, 9.024, 16.188], [5.405, 7.633, 15.385], [5.275, 2.253, 14.86], [1.648, 9.126, 17.867], [3.557, 5.464, 19.278]]}, "run_times": ["melt and quench of 2 cells with the learned potential PET-MAD, 64 runs (162 atoms): 1,965 to 5,062 s each on 4 vCPUs (AMD EPYC, Intel Xeon).", "r²SCAN relaxation, 128 runs (162 atoms): 95 to 1,274 s each on 16 vCPUs (AMD EPYC, Intel Xeon).", "HSE06 single point, 3 runs (162 atoms): 422 to 584 s each on 16 vCPUs (AMD EPYC)."]}